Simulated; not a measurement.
{"formula": "MoCo3Ga2", "space_group": "P4/mmm", "property": "optical response and colour of a metal", "method": {"name": "r²SCAN", "program": "dft", "known_error": "In our tests on 21 metals, its reflectance near 633 nm missed the measured one by 4 percentage points in the median, but by 19 to 28 in copper, TiN and AuAl₂, and in an earlier test by 38 in VN."}, "notes": ["The spectrum is that of independent particles, without local fields or spin–orbit coupling. The free electrons' damping isn't calculated, but taken as 0.1 eV. The transitions between bands are smeared by 0.1 eV, and their lifetimes, which would smooth peaks and dips, are left out.", "A reflectance is a flat surface's at normal incidence, and the colour is that of its mirror reflection in daylight. They and ε are means over polarisations. The film is free-standing and has that mean ε, and the sunlight is AM1.5G. The sphere is far smaller than the wavelength, and a value for a range is a mean over photon energy.", "These are the figures of the magnetic order that is given, and can change much with that order. The plasma energy and colour can be far off if the moments are false.", "The lowest plasmon is taken as the first energy at which ε₁ rises through zero with an ε₂ under 2, or under 5 if that zero is sharp. The strongest peak of energy loss can lie far higher. Over 8 eV ε₁ often grazes zero, so the plasmon can be many eV wide, and another zero could have counted. Its energy hasn't been tested against measurement.", "The remaining notes are on the crystal's structure and ground state.", "r²SCAN puts the magnetic metals Cr, Fe and Co too low in energy beside many of their compounds, so one that has been made can seem unstable, most of all where that element is among its competing phases.", "r²SCAN can give a metal moments that are too large, or that the real one lacks, and can choose the wrong order."], "structure": {"cell": {"a": 2.783, "c": 9.476}, "sites": [["Mo", "1a", 0, 0, 0], ["Co", "1d", 0.5, 0.5, 0.5], ["Co", "2h", 0.5, 0.5, 0.1813], ["Ga", "2g", 0, 0, 0.3425]], "relaxed_in": "r²SCAN", "starting_structure": "a calculated one from the Alexandria database"}, "values": {"unscreened_plasma_energy_of_free_electrons_eV": 4.16, "least_unscreened_plasma_energy_over_polarisations_eV": 2.98, "polarisation_of_plasmon_and_onset": "across c", "lowest_plasmon_eV": 15.32, "interband_onset_eV": null, "reflectance_percent": {"450 nm": 50, "550 nm": 52, "633 nm": 50, "650 nm": 51}, "permittivity_at_633_nm": {"ε1": 3.6, "ε2": 19}, "interband_ε2": {"0.5 eV": 59, "0.75 eV": 47, "1 eV": 35, "1.25 eV": 27, "1.5 eV": 30, "2 eV": 19, "3 eV": 19, "5 eV": 11}, "colour_CIELAB": {"L*": 77, "a*": -2, "b*": 0, "C*": 2}, "sunlight_absorbed_by_an_opaque_piece_percent": 43, "daylight_through_a_10_nm_film_percent": 21, "width_of_hyperbolic_range_eV": 0.0, "absorption_of_a_small_sphere_in_water_um2_per_um3": {"400 to 700 nm": 12, "700 to 1350 nm": 4.9}, "mean_interband_ε2_from_800_to_2500_nm": 38}, "ground_state": {"method": "r²SCAN", "program": "dft", "energy_above_hull_meV_per_atom": 49, "magnetic_order": "antiferromagnetic"}, "notes_on_the_results": {"notes": ["The free electrons' plasma energy is 4.16 eV (4.6 across c and 3.0 along c). The plasmon is given for light polarised across c, where the crystal conducts best. That polarisation's ε₁ first rises through zero at 1.16 eV, but with an ε₂ of 27 that is too damped to count as a plasmon. The lowest zero that is sharp, or has little loss, is the plasmon at 15.32 eV.", "For light polarised across c, the ε₂ of the transitions between bands is already over 1 at 0.3 eV, the lowest energy that is looked at, so no onset is given. A clear window, in which it stays under 1 just above the plasmon, is looked for only where the plasmon lies under 5 eV.", "At 633 nm, depending on the polarisation, it reflects 52% across c and 48% along c, a contrast of 3 points by the unrounded values.", "The absorption of a small sphere of it in water has no strong, clear peak between 0.5 and 5 eV, but rises to 46 μm² per μm³ by 5 eV. The sphere's plasmon needs ε₁ near −3.5 and a small ε₂.", "From 3.51 eV to 3.98 eV, ε₁ is negative for one polarisation and positive for another, and that is the widest of several such stretches. But to count as hyperbolic it has to be larger in size than ε₂ in both, and no such range is 0.05 eV wide. Within that stretch it comes nearest at 3.88 eV, where ε is 1.7 + 15i across c and −1.6 + 14i along c."]}, "run_times": {"this_property": ["r²SCAN single point with independent-particle optics (12 atoms, 784 k-points, 392-point k-mesh for the optics, 181 bands, k·p interpolation between the k-points, spin-polarised): 95 s on 16 vCPUs (AMD EPYC)."]}}